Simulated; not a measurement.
{"title": "Later ligand exchange, on amorphous InGaZnO₄ with 6.9 OH per nm²: first ZnEt₂ binds at O–H and loses Et as C₂H₆; and in this step the grafted group loses Et as C₂H₆ to another O–H", "sort": "later ligand exchange", "process": "Steps of this sort occur in a precursor's half-cycle of atomic layer deposition. These molecules and this surface are one of many combinations that were calculated for comparison, and need not be a working process.", "equation": "O–H* + O–ZnEt* → (O)₂Zn* + C₂H₆", "notation": "A star marks what is bound to the surface. The atoms before a grafted atom count the surface's hydrogens that its ligands have taken, and it may be bonded to more. Et is ethyl.", "surface": "amorphous InGaZnO₄ with 6.9 OH per nm², carrying the product of O–H* + ZnEt₂ → O–ZnEt* + C₂H₆. Its Zn atom is bonded to two O of the face's own", "molecules": ["ZnEt₂, diethylzinc (DEZ)", "C₂H₆, ethane"], "series": [{"series": "on several surfaces: first ZnEt₂ binds at X–H and loses Et as C₂H₆; and in this step the grafted group loses Et as C₂H₆ to another X–H", "what_changes": "the surface", "here": "amorphous InGaZnO₄ with 6.9 OH per nm²"}, {"series": "on amorphous InGaZnO₄ with 6.9 OH per nm²: ZnEt₂ loses one Et after another, the first as it arrives from the gas", "what_changes": "the number of ligands already lost", "here": 1}], "method": {"slab": "The slab was cut from a glass that the learned potential PET-MAD-S 1.6 quenched from the melt, and that r²SCAN+rVV10 relaxed to zero stress. Its lower part is held, and carries three split water molecules. That potential placed the water, and annealed the slab, and r²SCAN+rVV10 then chose among several forms. This is one patch of 1.2 nm² of one glass, whose sites differ from each other and from other patches'. For this record DFT relaxed all but the 49 held atoms of the slab's 112 (Ga₁₂In₁₂Zn₁₃C₂H₁₈O₅₅), in a periodic cell of 10.83 by 10.76 Å at 88° (1.16 nm²) that is 30 Å high.", "dft": "Plane-wave PAW DFT in our DFT code, with a cutoff of 540 eV (around which the plane waves fade out), the Γ point alone, Gaussian smearing of 0.01 eV and a dipole correction. Each gas is one molecule in a box, at the same cutoff. Structures were converged on r²SCAN+rVV10's own forces, to 0.03 eV/Å unless a doubt says otherwise, by our optimiser, in which a learned potential only chooses the next point. Each energy is then a single point with a search for lower electronic states, magnetic ones included. The values in HSE06-D3(BJ), rev-vdW-DF2, RPBE and ωB97M-V are such single points on r²SCAN+rVV10's structures, and not those methods' own minima or saddles. RPBE has no dispersion term, so can put a state that dispersion binds, as it does a large adsorbed molecule, far too high.", "search": "Paths were searched with the potential PET-MAD (PET-MAD-S 1.6, learned from r²SCAN without spin), with D3(BJ) added. From 13 choices of reacting atoms it relaxed 224 poses with the bonds half made, tried to climb from 32 of them to saddles, and drove the bonds from 20 other starts, and found 42 paths, repeats included. The choices were of these sorts: at an OH bonded to one Ga and one In, with that group's own hydrogen; at an OH bonded to one Ga, with that group's own hydrogen; at an OH bonded to two Zn, with that group's own hydrogen; at an OH bonded to one In and one Zn, with that group's own hydrogen; at an OH bonded to one Ga and one In, with the proton of a neighbour, an OH bonded to two Zn; at an OH bonded to one In and one Zn, with the proton of a neighbour, an OH bonded to two Zn; at an OH bonded to two Zn, with the proton of a neighbour, an OH bonded to one In and one Zn; at an O atom bonded to three Ga, with the proton of a neighbour, an OH bonded to one Ga; and 4 more. A second learned potential made 190 further searches for saddles. The path that is given began as the second potential's proposal. 8 of the lowest paths were then tried in DFT. The record gives one that runs downhill from the gas if there is one, and otherwise the lowest, preferring those without side reactions. Each saddle has a negative curvature in DFT, and was followed down on both sides. A lower path, or another reaction altogether, may exist.", "zero_point_terms": "They are harmonic, from the vibrations of 14 atoms at and around the reacting bonds, with all the others held. Each is for r²SCAN+rVV10's own states, and needn't suit a method whose value is between others."}, "known_errors": ["This sort of step missed our check against measurements. Against 4 measured apparent activation energies, of silanes with silica's OH and of water with Al–CH₃, with zero-point terms added, r²SCAN+rVV10 was off by 0.27 eV on average (31% of their mean size), and too low in 2. On the same structures the error was 0.26 eV (30%) in HSE06-D3(BJ), 0.28 eV (33%) in rev-vdW-DF2, 0.48 eV (56%) in RPBE. Of 5 differences over 0.3 eV between those cases, r²SCAN+rVV10 had the right sign in 3, and was off by 0.45 eV (55%) on average. One reference was measured in supercritical CO₂, and one is our slope through two measured rates. No barrier of a metal precursor, or on a nitride, was checked. As a rough test of energies, one molecule's ligand exchanges in r²SCAN+rVV10 released this share of a whole cycle's measured heat, which includes the film's condensation: 72% for Al₂O₃.", "In 97 random steps of this kind, searched with one potential, a second search with twice the tries found a path more than 0.1 eV lower, or one with no barrier, in 16, where barriers averaged 0.9 eV. Three slower ones hadn't ended, and neither search can find a mechanism that wasn't among its routes.", "On our structures, mostly of non-metals, VASP's single points repeated 133 of r²SCAN+rVV10's barriers to 0.008 eV on average (1% of their mean size), and 159 reaction energies to 0.012 eV (1%). A finer k-mesh moved such values by under 0.01 eV on average (under 1%), and by 0.17 eV at most.", "Energies are electronic ones, extrapolated to no smearing, with no zero-point, thermal or entropy terms and no spin–orbit coupling. They hold for this slab and coverage, and the slab's size wasn't varied for this case."], "doubts": ["Some of these results are doubtful; see the notes after them."], "reacting_bonds": {"site_and_mechanism": "at an OH bonded to two Zn, with that group's own hydrogen", "bonds_to_form": ["H95–C107", "Zn105–O94"], "bonds_to_break": ["O94–H95", "Zn105–C107"]}, "outcome": "One saddle was found on the path.", "values": [{"quantity": "barrier", "definition": "The energy of the saddle less that of the surface before the step. The path itself starts 0.50 eV above the latter, and no barrier between those two was calculated.", "eV": {"r²SCAN+rVV10": 1.72, "HSE06-D3(BJ)": 1.78, "rev-vdW-DF2": 1.67, "RPBE": 1.74, "ωB97M-V": 1.92}, "agreement": "The slab's 4 methods with dispersion span 0.25 eV, or 15% of r²SCAN+rVV10's value.", "zero_point_term_to_add_eV": {"r²SCAN+rVV10": -0.13}}, {"quantity": "reverse barrier", "definition": "The energy of the saddle less that of the path's end.", "eV": {"r²SCAN+rVV10": 0.91, "HSE06-D3(BJ)": 0.88, "rev-vdW-DF2": 0.85, "RPBE": 0.94, "ωB97M-V": 1.02}, "agreement": "The slab's 4 methods with dispersion span 0.17 eV, or 19% of r²SCAN+rVV10's value.", "zero_point_term_to_add_eV": {"r²SCAN+rVV10": -0.14}}, {"quantity": "reaction energy", "definition": "The energy of the products apart less that of the surface before the step. It's negative where the step releases energy. The surface after was relaxed from this path's end, and may not be in its lowest form.", "eV": {"r²SCAN+rVV10": 1.23, "HSE06-D3(BJ)": 1.26, "rev-vdW-DF2": 1.09, "RPBE": 0.76, "ωB97M-V": 1.26}, "agreement": "The slab's 4 methods with dispersion agree on the sign, and span 0.17 eV, or 14% of r²SCAN+rVV10's value. RPBE, without dispersion, has the same sign as r²SCAN+rVV10.", "zero_point_term_to_add_eV": {"r²SCAN+rVV10": -0.02}}, {"quantity": "reaction energy to the lowest product found", "definition": "The same equation's energy, to the lowest product of a separate search over sites and conformers, which a learned potential proposed and DFT relaxed. No path to that product was calculated. This case's series take this value. Its route or site, before it relaxed: with the Zn set on two O of the face's, in a search over the places beside its anchor. In it O69 is bonded to Zn73, Ga84 and Ga81; O76 is bonded to Ga65, Zn105 and In63; Zn105 is bonded to O102, O76 and O82.", "eV": {"r²SCAN+rVV10": 0.67, "HSE06-D3(BJ)": 0.64, "rev-vdW-DF2": 0.62, "RPBE": 0.34, "ωB97M-V": 0.74}, "agreement": "The slab's 4 methods with dispersion agree on the sign, and span 0.12 eV, or 18% of r²SCAN+rVV10's value. RPBE, without dispersion, has the same sign as r²SCAN+rVV10."}, {"quantity": "reaction energy before anything leaves", "definition": "The energy of the path's end less that of the surface before the step.", "eV": {"r²SCAN+rVV10": 0.81, "HSE06-D3(BJ)": 0.9, "rev-vdW-DF2": 0.82, "RPBE": 0.8, "ωB97M-V": 0.9}, "agreement": "The slab's 4 methods with dispersion agree on the sign, and span 0.09 eV, or 11% of r²SCAN+rVV10's value. RPBE, without dispersion, has the same sign as r²SCAN+rVV10.", "zero_point_term_to_add_eV": {"r²SCAN+rVV10": 0.01}}, {"quantity": "desorption energy of what leaves", "definition": "The energy of the products apart less that of the path's end. It includes the surface's relaxation afterwards, and no barrier to it was searched for.", "eV": {"r²SCAN+rVV10": 0.42, "HSE06-D3(BJ)": 0.36, "rev-vdW-DF2": 0.27, "RPBE": -0.04, "ωB97M-V": 0.36}, "agreement": "The slab's 4 methods with dispersion agree on the sign, and span 0.15 eV, or 36% of r²SCAN+rVV10's value. RPBE, without dispersion, has the opposite sign to r²SCAN+rVV10.", "zero_point_term_to_add_eV": {"r²SCAN+rVV10": -0.03}}], "rate_constants": {"about": "log₁₀ of rates in s⁻¹ over one saddle at one site, by harmonic transition-state theory. Each takes its method's energies, and r²SCAN+rVV10's quantum vibrations of the atoms that the zero-point terms cover, with those under 50 cm⁻¹ raised to that. The spread is that of the methods with dispersion. It isn't the whole error, since tunnelling, other paths, anharmonic motion and the other atoms' entropy are left out. None is given where a barrier is too low for the theory, or from a molecule that the method binds by under 3kT. They haven't been checked against measurements, and aren't rates of growth or etching.", "tables": [{"of": "From the surface before the step over the saddle.", "rates": [{"celsius": 100, "log10_per_second": {"r²SCAN+rVV10": -9.0, "HSE06-D3(BJ)": -9.9, "rev-vdW-DF2": -8.3, "RPBE": -9.2, "ωB97M-V": -11.7}, "spread_in_decades": 3.4}, {"celsius": 200, "log10_per_second": {"r²SCAN+rVV10": -4.4, "HSE06-D3(BJ)": -5.1, "rev-vdW-DF2": -3.9, "RPBE": -4.6, "ωB97M-V": -6.6}, "spread_in_decades": 2.7}, {"celsius": 300, "log10_per_second": {"r²SCAN+rVV10": -1.5, "HSE06-D3(BJ)": -2.0, "rev-vdW-DF2": -1.0, "RPBE": -1.6, "ωB97M-V": -3.2}, "spread_in_decades": 2.2}, {"celsius": 400, "log10_per_second": {"r²SCAN+rVV10": 0.6, "HSE06-D3(BJ)": 0.2, "rev-vdW-DF2": 1.0, "RPBE": 0.5, "ωB97M-V": -0.9}, "spread_in_decades": 1.9}]}, {"of": "Backwards from the path's end over the saddle. The molecule can desorb instead, so this doesn't rank gases by how readily they react.", "rates": [{"celsius": 100, "log10_per_second": {"r²SCAN+rVV10": 1.7, "HSE06-D3(BJ)": 2.1, "rev-vdW-DF2": 2.5, "RPBE": null, "ωB97M-V": 0.3}, "spread_in_decades": 2.2}, {"celsius": 200, "log10_per_second": {"r²SCAN+rVV10": 3.9, "HSE06-D3(BJ)": 4.3, "rev-vdW-DF2": 4.6, "RPBE": null, "ωB97M-V": 2.8}, "spread_in_decades": 1.8}, {"celsius": 300, "log10_per_second": {"r²SCAN+rVV10": 5.4, "HSE06-D3(BJ)": 5.7, "rev-vdW-DF2": 5.9, "RPBE": null, "ωB97M-V": 4.5}, "spread_in_decades": 1.4}, {"celsius": 400, "log10_per_second": {"r²SCAN+rVV10": 6.4, "HSE06-D3(BJ)": 6.7, "rev-vdW-DF2": 6.9, "RPBE": null, "ωB97M-V": 5.7}, "spread_in_decades": 1.2}]}]}, "states": {"about": "All of these are r²SCAN+rVV10's, unless a key names another method. An atom's number is its place in the cell, and a bonded neighbour is any atom within about 1.3 times the sum of the covalent radii, which at a saddle can be a mere contact. Energies count from the surface before the step, with any arriving gas far away. An imaginary wavenumber is from DFT's curvature along a direction that the optimiser's model gave, so its size is a lower limit. A slab's gap and edges are those of the whole thin slab at its k-points, surface states and underside included, so they aren't the material's own. Where a molecule has no bound empty level, its LUMO is a state of its box. The dipole is the whole cell's, and is positive where its positive end is on top.", "in_order": [{"state": "the surface before the step", "is": "a minimum", "energy_eV": 0.0, "lengths_Å": {"H95–C107": 4.66, "Zn105–O94": 4.88, "O94–H95": 0.96, "Zn105–C107": 1.93}, "bonded_neighbours_Å": {"O94": "H95 0.96, Zn62 1.96, Zn73 1.98", "H95": "O94 0.96", "Zn105": "O82 1.87, O69 2.12, C107 1.93", "C107": "H111 1.09, H112 1.09, C106 1.53, Zn105 1.93"}, "bader_charges_e": {"O94": -1.24, "H95": 0.57, "Zn105": 1.01, "C107": -0.27}, "gap_eV": {"r²SCAN+rVV10": 1.89, "HSE06-D3(BJ)": 2.96}, "band_edges_from_the_vacuum_eV": {"r²SCAN+rVV10": {"highest_filled": -5.97, "lowest_empty": -4.08}, "HSE06-D3(BJ)": {"highest_filled": -6.74, "lowest_empty": -3.78}}, "dipole_e_Å": -0.39}, {"state": "the path's start", "is": "a minimum", "energy_eV": 0.5, "lengths_Å": {"H95–C107": 2.97, "Zn105–O94": 3.03, "O94–H95": 0.96, "Zn105–C107": 1.93}, "other_bonds_since_the_reactants": "Ga58–O67, Zn73–O102 and O96–Zn105 formed, and In31–O102, O69–Ga84 and O82–Zn105 parted"}, {"state": "the saddle", "is": "a saddle", "energy_eV": 1.72, "lengths_Å": {"H95–C107": 1.37, "Zn105–O94": 2.16, "O94–H95": 1.31, "Zn105–C107": 2.13}, "angles_deg": {"O94–H95–C107": 171, "Zn105–C107–H95": 55, "H95–O94–Zn105": 54, "C107–Zn105–O94": 77}, "imaginary_wavenumber_per_cm": 1281, "bonded_neighbours_Å": {"O94": "Zn62 1.91, Zn73 1.98, Zn105 2.16", "H95": "C107 1.37, Zn105 1.76", "Zn105": "H95 1.76, O69 1.85, O96 2.01, O94 2.16, C107 2.13", "C107": "H112 1.09, H111 1.11, H95 1.37, C106 1.53, Zn105 2.13"}, "bader_charges_e": {"O94": -1.27, "H95": 0.4, "Zn105": 1.24, "C107": -0.36}, "gap_eV": {"r²SCAN+rVV10": 1.87, "HSE06-D3(BJ)": 2.82}, "dipole_e_Å": -0.34, "other_bonds_since_the_reactants": "Ga58–O67, Zn73–O102 and O96–Zn105 formed, and In31–O102, O69–Ga84 and O82–Zn105 parted"}, {"state": "the path's end", "is": "a minimum", "energy_eV": 0.81, "lengths_Å": {"H95–C107": 1.1, "Zn105–O94": 1.89, "O94–H95": 2.87, "Zn105–C107": 2.48}, "bonded_neighbours_Å": {"O94": "Zn105 1.89, Zn62 1.90, Zn73 1.98", "H95": "C107 1.10", "Zn105": "O69 1.88, O94 1.89, O96 2.02", "C107": "H112 1.09, H95 1.10, H111 1.11, C106 1.52"}, "bader_charges_e": {"O94": -1.26, "H95": 0.01, "Zn105": 1.27, "C107": -0.01}, "gap_eV": {"r²SCAN+rVV10": 1.93, "HSE06-D3(BJ)": 3.1}, "dipole_e_Å": -0.11, "other_bonds_since_the_reactants": "Ga58–O67, Zn73–O102 and O96–Zn105 formed, and In31–O102, O69–Ga84 and O82–Zn105 parted"}, {"state": "the surface after the step", "is": "a minimum", "lengths_Å": {"Zn105–O94": 1.87}, "bonded_neighbours_Å": {"O94": "Zn105 1.87, Zn62 1.91, Zn73 2.00", "Zn105": "O94 1.87, O69 1.87, O96 1.98"}, "bader_charges_e": {"O94": -1.24, "Zn105": 1.25}, "gap_eV": {"r²SCAN+rVV10": 1.96, "HSE06-D3(BJ)": 3.12}, "band_edges_from_the_vacuum_eV": {"r²SCAN+rVV10": {"highest_filled": -6.18, "lowest_empty": -4.22}, "HSE06-D3(BJ)": {"highest_filled": -6.98, "lowest_empty": -3.86}}, "dipole_e_Å": -0.48, "other_bonds_since_the_reactants": "Ga58–O67, Zn73–O102 and O96–Zn105 formed, and In31–O102, O69–Ga84 and O82–Zn105 parted"}, {"state": "the leaving gas", "is": "a molecule of C₂H₆", "lengths_Å": {"H95–C107": 1.09}, "bonded_neighbours_Å": {"H95": "C107 1.09", "C107": "H95 1.09, H111 1.09, H112 1.09, C106 1.52"}, "bader_charges_e": {"H95": -0.02, "C107": 0.06}, "homo_lumo_gap_eV": {"r²SCAN+rVV10": 8.37, "HSE06-D3(BJ)": 8.77}}]}, "structures": {"about": "Positions in Å of the reacting groups and the atoms that hold them, with the vacuum along +z. The slab is periodic in its plane, so two bonded atoms may be printed a cell apart. The minima and saddles are r²SCAN+rVV10's.", "the path's start": "Zn62 9.57 11.03 15.73; O69 8.72 7.17 17.51; Zn73 9.97 8.26 16.34; O94 9.92 10.00 17.35; H95 9.41 10.12 18.15; O96 6.42 9.08 17.14; Zn105 7.78 8.28 18.64; C106 6.53 10.52 20.01; C107 7.45 9.32 20.23; H108 6.38 11.10 20.93; H109 6.93 11.22 19.27; H110 5.53 10.21 19.67; H111 7.03 8.65 20.99; H112 8.41 9.65 20.65", "the saddle": "Zn62 9.58 11.04 15.83; O69 8.77 7.14 17.57; Zn73 10.07 8.27 16.31; O94 9.69 9.91 17.36; H95 9.20 10.07 18.56; O96 6.47 9.24 17.15; Zn105 8.10 8.74 18.23; C106 8.02 11.64 19.61; C107 8.50 10.19 19.74; H108 7.72 12.06 20.57; H109 8.80 12.27 19.20; H110 7.16 11.72 18.94; H111 7.71 9.59 20.24; H112 9.35 10.10 20.41", "the path's end": "Zn62 9.58 11.03 15.85; O69 8.81 7.17 17.59; Zn73 10.13 8.28 16.31; O94 9.68 9.90 17.38; H95 8.85 9.67 20.11; O96 6.49 9.30 17.15; Zn105 8.24 8.89 18.06; C106 7.41 11.30 19.93; C107 7.79 9.87 20.30; H108 6.34 11.47 20.06; H109 7.95 12.01 20.55; H110 7.68 11.52 18.89; H111 7.14 9.12 19.80; H112 7.63 9.65 21.36"}, "notes_on_the_results": {"doubts": ["The path's start lies 0.50 eV above the surface before the step. No path up to it was converged, so a higher saddle may lie there.", "The step draws O96 and O94, which are to hold Zn105, from 4.0 to 3.3 Å apart. Its energies include any strain of that, and may be far lower at a closer pair."]}, "run_times": ["search for the lowest product with the learned potential PET-MAD and D3(BJ), 2 runs (112 to 120 atoms): 407 to 567 s each on 16 vCPUs (AMD EPYC).", "first guesses at the step's saddles with the learned potential PET-MAD and D3(BJ), 2 runs (112 to 120 atoms): 444 to 664 s each on 16 vCPUs (AMD EPYC).", "relaxations with a learned potential, and not DFT, 2 runs (104 to 112 atoms): 18 to 41 s each on one shared H100.", "checks of the proposed structures with the learned potential PET-MAD and D3(BJ), 3 runs (112 to 120 atoms): 49 to 199 s each on 8 vCPUs (AMD EPYC, Intel Xeon).", "r²SCAN+rVV10 relaxation in our DFT code, with the learned potential PET-MAD choosing the steps, 11 runs (104 to 112 atoms): 41 to 145 s each on 16 vCPUs (AMD EPYC, Intel Xeon).", "r²SCAN+rVV10 single point in our DFT code, with a search for lower electronic states, 15 runs (104 to 112 atoms): 54 to 736 s each on 16 vCPUs (AMD EPYC, Intel Xeon).", "r²SCAN+rVV10 relaxation of a molecule in our DFT code, with the learned potential PET-MAD choosing the steps, 3 runs (8 to 15 atoms): 24 to 61 s each on 8 vCPUs (AMD EPYC, Intel Xeon).", "r²SCAN+rVV10 single point of a molecule in our DFT code, with a search for lower electronic states, 3 runs (8 to 15 atoms): 20 to 103 s each on 8 vCPUs (AMD EPYC, Intel Xeon).", "relaxations with the learned potential PET-MAD and D3(BJ), 2 runs (104 to 112 atoms): 118 to 140 s each on 16 vCPUs (AMD EPYC).", "search for the step's paths with the learned potential PET-MAD and D3(BJ) (112 atoms): 4,735 s on 16 vCPUs (AMD EPYC).", "searches for saddles and their ends with a learned potential, and not DFT, 3 runs (112 atoms): 41 to 260 s each on one shared H100.", "turning groups about their bonds, with no energies: 3 s on 4 vCPUs (Intel Xeon).", "r²SCAN+rVV10 search for saddles and their ends in our DFT code, with the learned potential PET-MAD choosing the steps (112 atoms): 2,449 s on 16 vCPUs (AMD EPYC).", "rev-vdW-DF2 single point in our DFT code, with a search for lower electronic states, 2 runs (104 to 112 atoms): 62 to 92 s each on 16 vCPUs (AMD EPYC, Intel Xeon).", "RPBE single point in our DFT code, with a search for lower electronic states, 2 runs (104 to 112 atoms): 44 to 103 s each on 16 vCPUs (Intel Xeon).", "HSE06-D3(BJ) single point in our DFT code, with a search for lower electronic states, 2 runs (104 to 112 atoms): 17 to 22 s each on one H100.", "ωB97M-V single point in our DFT code, with a search for lower electronic states, 2 runs (104 to 112 atoms): 26 to 28 s each on one H100.", "rev-vdW-DF2 single point of a molecule in our DFT code, with a search for lower electronic states (8 atoms): 21 s on 8 vCPUs (AMD EPYC).", "RPBE single point of a molecule in our DFT code, with a search for lower electronic states (8 atoms): 15 s on 8 vCPUs (AMD EPYC).", "HSE06-D3(BJ) single point of a molecule in our DFT code, with a search for lower electronic states (8 atoms): 26 s on 8 vCPUs (AMD EPYC).", "ωB97M-V single point of a molecule in our DFT code, with a search for lower electronic states (8 atoms): 62 s on 8 vCPUs (AMD EPYC).", "rev-vdW-DF2 single points on 3 structures in our DFT code, with a search for lower electronic states (112 atoms): 98 s on 16 vCPUs (AMD EPYC).", "RPBE single points on 3 structures in our DFT code, with a search for lower electronic states (112 atoms): 254 s on 16 vCPUs (Intel Xeon).", "HSE06-D3(BJ) single points on 3 structures in our DFT code, with a search for lower electronic states (112 atoms): 46 s on one H100.", "ωB97M-V single points on 3 structures in our DFT code, with a search for lower electronic states (112 atoms): 123 s on one H100.", "r²SCAN+rVV10 force constants by finite differences in our DFT code, 4 runs (104 to 112 atoms): 435 to 1,318 s each on 16 vCPUs (AMD EPYC, Intel Xeon).", "r²SCAN+rVV10 force constants by finite differences in our DFT code (8 atoms): 180 s on 8 vCPUs (AMD EPYC)."]}